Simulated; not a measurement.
{"material": "Ga0.75Sc0.25N with La on 12.5% of the cation sites, stress-free", "wanted": "its permittivity, stiffness and piezoelectric constants", "series": ["Wurtzites with 6 La on cation sites, in a cell of 48 formula units, stress-free: the host changes", "Ga0.75Sc0.25N with 6 X on cation sites, in a cell of 48 formula units, stress-free: the element X changes", "Ga0.75Sc0.25N with n La on cation sites, in a cell of 48 formula units, stress-free: the number n changes"], "method": "Plane-wave PAW DFT in our DFT code, at 0 K, in a neutral periodic cell of 48 formula units, Ga30Sc12La6N48, with a smooth cutoff centred at 570 eV (510 in HSE06). Structures were searched with the learned potential PET-MAD, and relaxed on the forces of r²SCAN+rVV10. The cations are in one fixed quasi-random arrangement. The cell's a and c are relaxed, and it keeps its hexagonal shape. Values in r²SCAN, PBEsol, LDA and HSE06 are each relaxed again in that functional, on its own lattice. Gaps are between the last filled and the first empty level on four k-points that include Γ, after a search for lower electronic states. Optical permittivities and Born charges are by perturbation theory, on k-points that our DFT code refines. The ions' harmonic response, the stiffness and the Berry phases are by finite differences on a shifted 2×2×2 k-mesh, and in HSE06 on those four points.", "definitions": "Permittivities are relative and at fixed strain, stiffnesses are at fixed field, and piezoelectric constants are the proper ones. All are those of one domain, with no part from moving walls, hopping defects or a change of phase. Axis 3 is c, from a cation to the anion that it bonds along c, and the tensors are averaged about it. d33f = e33/C33 and e31f = e31 − e33·C13/C33 are a clamped film's, kt² = e33²/(e33² + ε₀·ε33·C33), and the sound speed is the longitudinal one at open circuit. The effective polar frequency is that at which one vibration with all the Born charges' strength would give the ions' part of the permittivity. The shifts are means along axis 3, for a field or a strain along it, and linearity is tested only there. Coordinations are Hoppe's effective ones.", "known_errors": ["Mean errors of r²SCAN+rVV10 against measurements at room temperature, with marks that were set beforehand: undoped wurtzites' stiffness, 5% on 15 values (mark 10%); undoped wurtzites' piezoelectric constants, 17% on 6 values (mark 20%); undoped wurtzites' static permittivity, 8% on 5 values (mark 15%); d33 in wurtzite alloys other than AlScN, 57% on 4 values (mark 30%), which misses; their gain in d33, 37% on 6 changes with doping (mark 50%); wurtzites' optical permittivity, 12% on 11 values (mark 10%) and 37% on 5 changes with doping (mark 50%), which misses.", "For GaN alone, the sizes were off by these amounts: static permittivity +0 to +1% (2 values); stiffness −2 to +5% (5 values); optical permittivity +1% (1 value).", "Most alloys' measured values are films' or resonators', and laboratories differ by up to about half, so that error may not all be the method's. Strained films, GaN's piezoelectric constants and hosts other than AlN, GaN and ZnO weren't checked against measurements.", "Against denser k-meshes, in three alloys, the semilocal permittivities, stiffnesses and e33 moved by 0.2% at most, and the shears' e by under 2%.", "In 8 polar cells VASP, along our DFT code's patterns of shifts, differed on average by 12.6% in the ions' part of ε33, 1.2% in e33 and 0.3% in C33.", "In 12 nitride alloys, the standard deviation between two or three quasi-random arrangements was 0 to 8% in e33, 1 to 12% in d33f and 0 to 5% in ε33."], "phases": {"wurtzite": {"static_permittivity_33": {"r²SCAN+rVV10": 16.46, "r²SCAN": 16.45, "PBEsol": 17.52, "LDA": 17.17, "HSE06": 15.65}, "static_permittivity_11": {"r²SCAN+rVV10": 12.85, "r²SCAN": 12.92, "PBEsol": 13.51, "LDA": 13.22, "HSE06": 12.2}, "optical_permittivity_33": {"r²SCAN+rVV10": 6.36, "r²SCAN": 6.33, "PBEsol": 6.98, "LDA": 6.89, "HSE06": 5.85}, "optical_permittivity_11": {"r²SCAN+rVV10": 6.21, "r²SCAN": 6.18, "PBEsol": 6.78, "LDA": 6.72, "HSE06": 5.71}, "e33_C_per_m2": {"r²SCAN+rVV10": 1.91, "r²SCAN": 1.78, "PBEsol": 1.96, "LDA": 2.08, "HSE06": 1.79}, "e31_C_per_m2": {"r²SCAN+rVV10": -0.59, "r²SCAN": -0.56, "PBEsol": -0.6, "LDA": -0.64, "HSE06": -0.56}, "e15_C_per_m2": {"r²SCAN+rVV10": -0.39, "r²SCAN": -0.35, "PBEsol": -0.37, "LDA": -0.41, "HSE06": -0.33}, "d33_pm_per_V": {"r²SCAN+rVV10": 16.4, "r²SCAN": 15.1, "PBEsol": 18.4, "LDA": 18.9, "HSE06": 14.7}, "d31_pm_per_V": {"r²SCAN+rVV10": -6.8, "r²SCAN": -6.3, "PBEsol": -7.6, "LDA": -7.8, "HSE06": -6.1}, "d15_pm_per_V": {"r²SCAN+rVV10": -6.1, "r²SCAN": -5.4, "PBEsol": -6.2, "LDA": -6.6, "HSE06": -4.9}, "d33f_pm_per_V": {"r²SCAN+rVV10": 9.2, "r²SCAN": 8.55, "PBEsol": 10.08, "LDA": 10.24, "HSE06": 8.42}, "e31f_C_per_m2": {"r²SCAN+rVV10": -1.61, "r²SCAN": -1.49, "PBEsol": -1.67, "LDA": -1.8, "HSE06": -1.49}, "thickness_coupling_kt2_percent": {"r²SCAN+rVV10": 10.8, "r²SCAN": 9.5, "PBEsol": 11.3, "LDA": 12.3, "HSE06": 9.8}, "C33_GPa": {"r²SCAN+rVV10": 208, "r²SCAN": 209, "PBEsol": 194, "LDA": 203, "HSE06": 212}, "C11_GPa": {"r²SCAN+rVV10": 223, "r²SCAN": 223, "PBEsol": 214, "LDA": 225, "HSE06": 232}, "C12_GPa": {"r²SCAN+rVV10": 130, "r²SCAN": 125, "PBEsol": 124, "LDA": 133, "HSE06": 126}, "C13_GPa": {"r²SCAN+rVV10": 110, "r²SCAN": 108, "PBEsol": 106, "LDA": 113, "HSE06": 110}, "C44_GPa": {"r²SCAN+rVV10": 63, "r²SCAN": 63, "PBEsol": 60, "LDA": 61, "HSE06": 67}, "sound_speed_along_c_km_per_s": {"r²SCAN+rVV10": 6.51, "r²SCAN": 6.5, "PBEsol": 6.31, "LDA": 6.4, "HSE06": 6.57}, "gap_eV": {"r²SCAN+rVV10": 2.08, "r²SCAN": 2.1, "PBEsol": 1.67, "LDA": 1.78, "HSE06": 2.91}, "lattice_constants_A": {"r²SCAN+rVV10": [3.381, 5.269], "r²SCAN": [3.388, 5.288], "PBEsol": [3.381, 5.26], "LDA": [3.35, 5.208], "HSE06": [3.387, 5.281]}, "what_explains_them_in_r²SCAN+rVV10": {"c_over_a": 1.559, "mean_u": 0.3897, "least_and_most_buckling_of_a_column_A": [0.36, 0.71], "volume_per_cation_site_A3": 26.07, "density_g_per_cm3": 5.489, "by_element": {"Ga": {"coordination": 3.9, "bond_A": 1.97, "bader_charge_e": 1.61, "born_charge_11_33_e": [2.73, 2.83], "shift_against_N_pm_per_MV_per_cm": 0.36, "shift_against_N_pm_per_percent_of_strain": 0.78}, "La": {"coordination": 4.2, "bond_A": 2.352, "bader_charge_e": 1.84, "born_charge_11_33_e": [3.81, 4.04], "shift_against_N_pm_per_MV_per_cm": 0.6, "shift_against_N_pm_per_percent_of_strain": 1.91}, "Sc": {"coordination": 3.9, "bond_A": 2.097, "bader_charge_e": 1.89, "born_charge_11_33_e": [3.11, 3.4], "shift_against_N_pm_per_MV_per_cm": 0.57, "shift_against_N_pm_per_percent_of_strain": 2.68}, "N": {"coordination": 3.6, "bond_A": 2.01, "bader_charge_e": -1.71, "born_charge_11_33_e": [-2.96, -3.12]}}, "largest_shear_stress_that_the_held_shape_leaves_GPa": 0.5, "effective_polar_frequency_11_33_per_cm": [466, 399], "ions'_part_of_the_permittivity_33": {"linear": 10.1, "between fields of ±1 MV/cm": 10.11}, "with_the_ions_clamped": {"e33_C_per_m2": -0.9, "C33_GPa": 329}, "ions'_part_of_e33_C_per_m2": {"linear": 2.81, "between strains of ±0.5%": 2.81}}}}, "changes": {"from": "GaN with Sc on 25% of the cation sites, stress-free", "the wurtzite phase's static permittivity along c": {"r²SCAN+rVV10": 3.96, "r²SCAN": 3.88, "PBEsol": 4.31, "LDA": 4.35, "HSE06": 3.52, "methods_agree_on_the_sign": "yes"}, "the wurtzite phase's e33, in C/m²": {"r²SCAN+rVV10": 0.39, "r²SCAN": 0.35, "PBEsol": 0.48, "LDA": 0.5, "HSE06": 0.34, "methods_agree_on_the_sign": "yes"}, "the wurtzite phase's d33 with its plane clamped, in pm/V": {"r²SCAN+rVV10": 3.56, "r²SCAN": 3.25, "PBEsol": 4.3, "LDA": 4.37, "HSE06": 3.09, "methods_agree_on_the_sign": "yes"}, "the wurtzite phase's thickness coupling kt², in %": {"r²SCAN+rVV10": 3.6, "r²SCAN": 3.1, "PBEsol": 4.5, "LDA": 4.8, "HSE06": 3.1, "methods_agree_on_the_sign": "yes"}, "the wurtzite phase's C33, in GPa": {"r²SCAN+rVV10": -61, "r²SCAN": -61, "PBEsol": -62, "LDA": -66, "HSE06": -61, "methods_agree_on_the_sign": "yes"}}, "r²SCAN+rVV10_structure_of_the_wurtzite_phase": {"cell_A": [[10.142, 0.0, 0.0], [0.0, 11.71, 0.0], [0.0, 0.0, 10.538]], "fractional_positions": {"Ga": "0.0036 0.0005 0.0029; 0.1655 0.2415 0.0196; 0.9923 0.1563 0.2485; 0.1699 0.4145 0.2406; 0.9905 0.0011 0.5001; 0.0008 0.1488 0.7571; 0.0001 0.4869 0.0177; 0.1632 0.9247 0.2557; 0.0098 0.5169 0.5035; 0.1578 0.7606 0.5161; 0.9946 0.6745 0.7630; 0.1630 0.9202 0.7482; 0.3462 0.1645 0.2570; 0.5053 0.4069 0.2638; 0.5119 0.2400 0.5045; 0.3373 0.4992 0.0204; 0.4960 0.7608 0.9979; 0.5091 0.9224 0.2536; 0.4950 0.7540 0.5011; 0.5024 0.9166 0.7468; 0.8427 0.2392 0.0046; 0.6647 0.1639 0.2514; 0.6697 0.0058 0.5016; 0.8281 0.2303 0.4999; 0.6731 0.1550 0.7496; 0.8294 0.7626 0.0019; 0.8275 0.9316 0.2481; 0.6571 0.4986 0.5012; 0.6658 0.6829 0.7623; 0.8387 0.9198 0.7601", "La": "0.1649 0.2531 0.4820; 0.1786 0.4179 0.7745; 0.0061 0.6732 0.2389; 0.8390 0.4054 0.7236; 0.6658 0.4956 0.9850; 0.8054 0.7564 0.5086", "Sc": "0.1677 0.7537 0.9758; 0.3256 0.9945 0.0126; 0.4935 0.2486 0.9942; 0.3401 0.9859 0.4837; 0.3344 0.1504 0.7498; 0.4954 0.4166 0.7228; 0.3359 0.6862 0.2429; 0.3414 0.5191 0.4723; 0.3447 0.6741 0.7400; 0.6677 0.0010 0.9928; 0.8311 0.4003 0.2640; 0.6516 0.6674 0.2381", "N": "0.0013 0.9989 0.1890; 0.1697 0.2405 0.2114; 0.9767 0.1544 0.4300; 0.1624 0.4476 0.4279; 0.9986 0.9920 0.6888; 0.1592 0.2266 0.7046; 0.0044 0.1615 0.9482; 0.1724 0.4129 0.9979; 0.9984 0.4769 0.1995; 0.1868 0.7803 0.1681; 0.0069 0.6757 0.4601; 0.1467 0.9177 0.4420; 0.0118 0.5275 0.6866; 0.1586 0.7568 0.7110; 0.9871 0.6564 0.9601; 0.1574 0.9262 0.9324; 0.3362 0.0020 0.2168; 0.5029 0.2495 0.1965; 0.3632 0.1560 0.4423; 0.5074 0.4012 0.4536; 0.3339 0.9821 0.6849; 0.5135 0.2360 0.6919; 0.3221 0.1622 0.9520; 0.4623 0.4104 0.9211; 0.3444 0.4983 0.2112; 0.4976 0.7702 0.1816; 0.3231 0.7007 0.4465; 0.5252 0.9096 0.4389; 0.3429 0.5151 0.6651; 0.5173 0.7615 0.6860; 0.3449 0.6580 0.9454; 0.4926 0.9169 0.9332; 0.6616 0.0075 0.1908; 0.8311 0.2317 0.1905; 0.6663 0.1641 0.4390; 0.8332 0.4143 0.4689; 0.6694 0.9933 0.6943; 0.8385 0.2086 0.6815; 0.6763 0.1730 0.9356; 0.8628 0.3956 0.9500; 0.6626 0.4885 0.2065; 0.8115 0.7729 0.1920; 0.6199 0.6460 0.4292; 0.8292 0.9404 0.4318; 0.6536 0.5257 0.6972; 0.8345 0.7568 0.7281; 0.6633 0.6942 0.9481; 0.8458 0.9215 0.9451"}}, "run_times": ["one phase's search with PET-MAD, and its r²SCAN+rVV10 relaxations in our DFT code, 2 runs (96 atoms): 232 to 327 s each on 8 vCPUs (AMD EPYC).", "r²SCAN+rVV10 relaxations and responses to fields and strains, for 1 phase, in our DFT code (96 atoms): 172 s on one H200.", "the phases relaxed again in r²SCAN, in our DFT code, with steps from PET-MAD (96 atoms): 73 s on 8 vCPUs (AMD EPYC).", "r²SCAN relaxations and responses to fields and strains, for 1 phase, in our DFT code (96 atoms): 116 s on one H200.", "the phases relaxed again in PBEsol, in our DFT code, with steps from PET-MAD (96 atoms): 74 s on 8 vCPUs (AMD EPYC).", "PBEsol relaxations and responses to fields and strains, for 1 phase, in our DFT code (96 atoms): 101 s on one H200.", "the phases relaxed again in LDA, in our DFT code, with steps from PET-MAD (96 atoms): 72 s on 8 vCPUs (AMD EPYC).", "LDA relaxations and responses to fields and strains, for 1 phase, in our DFT code (96 atoms): 102 s on one H200.", "HSE06 relaxations and responses to fields and strains, for 1 phase, in our DFT code (96 atoms): 245 s on one H200."]}